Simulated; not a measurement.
{"formula": "YNi4ZnSn2", "space_group": "R-3m", "property": "relaxed structure and formation energy", "method": {"name": "r²SCAN", "program": "dft", "known_error": "On alloys and other crystals with few anions or none in our tests, it missed measured formation enthalpies by 0.05 eV per atom and volumes by 1.5% on average. Its competing phases and elements may have used any of our builds. Put on one zero, their energies agreed within 0.13 meV per atom in nine of ten, but about one magnetic run in fifty ended in another state."}, "notes": ["A learned potential took the relaxation's first steps, and DFT finished it. No distortion of lower symmetry was looked for, except any that an order of spins or orbitals brings, so the crystal may be unstable against one.", "The values with spin–orbit coupling rest on a further run, with no atom moved. All the others leave it out.", "The hull is built from a list of measured and predicted phases of these elements, in the same method. Most of those were relaxed by a learned potential and then loosely by DFT, which in a few left the potential's cell as it was.", "In our tests the cohesive energies of 22 transition metals missed by 0.4 eV per atom on average, and a compound carries its elements' errors in proportion.", "The states at the Fermi level are averaged over about 0.1 eV.", "A label such as Ni1 counts that element's sites, in the structure's order.", "Our list of phases has no other structure of this formula, so none was compared.", "r²SCAN puts grey tin, the reference for Sn, about 0.1 eV per atom too far below white tin, the metal (against the real difference in Mehl et al., arXiv:2010.07168). So a metal's formation energy can be about 0.1 eV too high for each Sn atom, as our fit to measured intermetallics also finds, with a wide scatter. That changes its energy above the hull only where elemental Sn is a competing phase."], "values": {"formation_energy_eV_per_atom": -0.308, "energy_above_hull_meV_per_atom": 91, "cohesive_energy_eV_per_atom": 4.15, "band_gap_eV": 0.0, "states_at_fermi_level_per_eV_per_atom": 0.55, "unenhanced_sommerfeld_coefficient_mJ_per_K2_per_mol_of_atoms": 1.3, "density_g_per_cm3": 8.21, "volume_Å3_per_atom": 15.85, "magnetic_order": "none", "formation_energy_with_spin_orbit_eV_per_atom": -0.307, "band_gap_with_spin_orbit_eV": 0.0, "states_at_fermi_level_with_spin_orbit_per_eV_per_atom": 0.55, "dimensions_of_bonding": 3, "is_polar": false, "nearest_neighbours_Å": {"Ni–Zn": 2.38, "Ni–Sn": 2.48, "Y–Ni": 2.99}, "neighbours": {"Y": "8 Ni (6 at 2.99 and 2 at 3.33 Å) and 6 Sn at 3.30 Å", "Ni1": "3 Zn at 2.56 Å, 4 Sn (1 at 2.67 and 3 at 2.68 Å), 6 Ni (3 at 2.90 and 3 at 2.91 Å) and 1 Y at 3.33 Å", "Ni2": "1 Zn at 2.38 Å, 3 Sn at 2.48 Å, 3 Ni at 2.91 Å and 3 Y at 2.99 Å", "Zn": "8 Ni (2 at 2.38 and 6 at 2.56 Å) [cube]", "Sn": "7 Ni (3 at 2.48, 1 at 2.67 and 3 at 2.68 Å), 3 Zn at 3.08 Å and 3 Y at 3.30 Å"}, "lowest_mixture_of_other_formulas": [{"formula": "YNiSn", "space_group": "Pnma", "share_of_atoms": 0.328, "formation_energy_eV_per_atom": -0.708, "structure_is_from": "the Materials Project"}, {"formula": "Ni3Sn2", "space_group": "Pnma", "share_of_atoms": 0.312, "formation_energy_eV_per_atom": -0.215, "structure_is_from": "the Materials Project"}, {"formula": "NiZn", "space_group": "P4/mmm", "share_of_atoms": 0.25, "formation_energy_eV_per_atom": -0.254, "structure_is_from": "the Materials Project"}, {"formula": "YNi5Sn", "space_group": "P6_3/mmc", "share_of_atoms": 0.109, "formation_energy_eV_per_atom": -0.329, "structure_is_by_analogy": true}], "energy_above_that_mixture_meV_per_atom": 91}, "structure": {"cell": {"a": 4.219, "c": 24.669}, "sites": [["Y", "3a", 0, 0, 0], ["Ni", "6c", 0, 0, 0.135], ["Ni", "6c", 0, 0, 0.4036], ["Zn", "3b", 0, 0, 0.5], ["Sn", "6c", 0, 0, 0.2433]], "relaxed_in": "r²SCAN", "before_relaxation": {"source": "a calculated one from the Alexandria database", "space_group": "R-3m", "cell": {"a": 4.284, "c": 24.506}, "sites": [["Y", "3a", 0, 0, 0], ["Ni", "6c", 0, 0, 0.1333], ["Ni", "6c", 0, 0, 0.4014], ["Zn", "3b", 0, 0, 0.5], ["Sn", "6c", 0, 0, 0.2442]]}}, "notes_on_the_results": {"notes": ["The formation energy is relative to hcp Y (ferromagnetic in r²SCAN, unlike the real metal; the moments lower that metal by about 40 meV per Y atom), ferromagnetic fcc Ni, hcp Zn and grey Sn.", "No lower state came from starting with parallel or opposed spins."]}, "run_times": {"relaxation_and_ground_state": ["The learned potential PET-OMat, first guess at the structure, which DFT may not use (8 atoms): 8 s on 4 vCPUs (AMD EPYC).", "r²SCAN single point, 9 runs (8 atoms): from 9 s (338 k-points, light settings) to 34 s (338 k-points, spin-polarised, light settings) on 4 vCPUs (Intel Xeon), summing to 3.0 min.", "r²SCAN single point, 2 runs (16 atoms, 169 k-points, spin-polarised, light settings): 7 to 10 s each on 16 vCPUs.", "r²SCAN relaxation (8 atoms, 392 k-points, 6 steps): 7 s on 16 vCPUs (AMD EPYC).", "r²SCAN single point with band energies (8 atoms, 432 k-points, bands at 213 k-points): 6 s on 16 vCPUs (AMD EPYC).", "r²SCAN single point with density of states (8 atoms, 196 k-points, 1,568-point k-mesh for the density of states): 26 s on 4 vCPUs (Intel Xeon).", "r²SCAN+SOC single point with density of states (8 atoms, 196 k-points, 1,568-point k-mesh for the density of states): 27 s on 16 vCPUs (Intel Xeon).", "Together these used 29 vCPU-minutes."]}}